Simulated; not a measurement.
{"formula": "Pt2ZnAl3", "space_group": "Pmc2_1", "property": "Bader charges", "method": {"name": "r²SCAN, with Bader's analysis of the density", "program": "our DFT code", "known_error": "In our tests on over 100 crystals, our DFT code's and VASP's mean charges of an element differed by 0.01 e in the median, and by about 0.3 e at most, in perchlorates, where our DFT code's match a calculation with all the electrons."}, "notes": ["Sites are numbered by element in the order of the structure's list, and are given only where an element's atoms differ by 0.05 e or more.", "A Bader charge is not an oxidation state: in a salt it's usually smaller, and in an alloy it also counts how the atoms share the space.", "Our own script averages the atoms' charges, and gives any maximum of the density on a bond between two like atoms of a non-metal or metalloid to those atoms.", "Electrons between the atoms, as in an electride, count as an atom's unless the density has a maximum there.", "The values leave out spin–orbit coupling."], "structure": {"cell": {"a": 4.091, "b": 8.098, "c": 5.424}, "sites": [["Pt", "2a", 0, 0.0913, 0], ["Pt", "2b", 0.5, 0.3898, 0.5142], ["Zn", "2a", 0, 0.4254, 0.8304], ["Al", "2a", 0, 0.2219, 0.4167], ["Al", "2b", 0.5, 0.0799, 0.6853], ["Al", "2b", 0.5, 0.2927, 0.0745]], "relaxed_in": "r²SCAN", "starting_structure": "a calculated one from the Alexandria database"}, "values": {"mean_charges_e": {"Pt": -3.1, "Zn": 0.3, "Al": 1.97}, "charges_of_unlike_sites_e": {"Pt1": -3.38, "Pt2": -2.82, "Al1": 2.08, "Al2": 1.88, "Al3": 1.94}, "mean_basin_volumes_Å3": {"Pt": 29.2, "Zn": 12.8, "Al": 6.2}}, "ground_state": {"method": "r²SCAN", "program": "our DFT code", "energy_above_hull_meV_per_atom": 71, "magnetic_order": "none"}, "run_times": {"this_property": ["Our DFT code, r²SCAN single point with Bader charges (12 atoms, 500 k-points): 73 s on 4 vCPUs (AMD EPYC)."]}}